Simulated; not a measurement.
{"series": "Scattering at the faces of Mo (bcc), with one adsorbed Si in the cell", "what_changes": "the face", "about": "These values are gathered from the members' own records, and the series may have further members that aren't given here. A pair of members is compared in the methods that have both. The methods disagree on it if two put it in opposite orders, each by more than any stated margin, and it's otherwise too close to tell if one is within that margin. Signs are counted likewise. A percentage is null where the mean size is within the margin. Agreement between methods doesn't show that they're right.", "quantities": [{"quantity": "the defect's cross-section, in Å²", "methods_and_checks": ["Plane-wave PAW DFT in the DFT code gave the probabilities with which the face reflects each Bloch state at the Fermi level of a half-infinite crystal into each other one. Boltzmann's equation then gave what that costs a current along the face, with the crystal's own band velocities and one mean free path for all states. Nothing is fitted. Structures were relaxed in r²SCAN (with rVV10 under a sheet), in cells about 1 nm wide, but for steps and ordered layers. A learned potential first relaxed any defects and roughness, and annealed or melted any cover that was laid at random, which may have ordered. All methods share those structures. Faces and their endings were chosen by their geometry, and not by their energies. drift_lost is 0 for a face that keeps every electron's velocity along it, and 1 for a diffuse one, and it passes 1 where electrons are turned back. One minus it is the specularity that gives a thick film the same resistivity under Fuchs' boundary condition on this crystal's own Fermi surface. That isn't the one that the free-electron formula would fit, nor the share that keeps its wavevector. The added resistivity times the thickness is for one such face on a film that is much thicker than the mean free path, and doesn't depend on that path. Both are means over the current's directions in the face, unless one is named. A point defect's cross-section is the rise in drift_lost over the flat bare face's, times the area for each defect. The atoms are frozen. Left out are roughness on scales beyond the cell, any conduction by surface states or by a covering layer itself, collisions while an electron lingers at the face, and a thin film's own quantised bands. This method missed its lab check. The main method differed from 14 measured rises in resistivity of thin single-crystal films, of 6 elemental metals, by a factor of 1.8 on average (all too low), with a guessed roughness or cover and the other face diffuse. In the one magnet it was over fourfold too low. It differed from 12 measured effects of covering or roughening a face by a factor of 2.0 on average, and on differences between one metal's covers did hardly better than predicting none. Nearly all of those measurements are from one laboratory. No compound has a firm check. Earlier calculations of scattering at faces missed too. For adsorbates in eight small cells, a cutoff of 570 eV, a thicker slab and a denser self-consistent mesh each moved drift_lost by at most 1.5%, four times the summed k-points by at most 3% (but one bare face's by 7%), and a deeper and finer relaxation by at most 6%. Cells 1.5 times as wide moved it by at most 3% for four rough faces and by +13% for an oxidised one, and raised four lone adsorbates' cross-sections by 0 to 23%. A smearing of 0.2 eV can itself change a face's reflections. Quantum wave packets, in tight-binding models fitted to DFT, were run on wide unrelaxed films 4 to 10 nm thick, with a lifetime of 15 fs. Their rise over the bulk's resistivity was the following multiple of this model's for the same finite film: 1.07 to 1.4 for rough Cu(111) and Cu(100), 1.4 to 1.6 for rough Rh(111), 1.6 to 2.4 for rough Mo(100), 0.8 to 0.9 for flat Cu(111), 1.2 to 1.3 for flat Rh(111), and 1.6 to 1.9 for flat Mo(100). On flat Cu(100) they gave a rise of 2 to 4%, where this model gives under 0.5%."], "members": [{"member": "Mo(110)", "note": "It has one in each 112 Å².", "r²SCAN": 27.4, "PBEsol": 28.3, "LAK": 29.0}, {"member": "Mo(100)", "note": "It has one in each 159 Å². In this cell the flat bare face is reconstructed, with its outermost atoms 0.25 Å rms off the crystal's period. It may differ in another cell or when warm.", "r²SCAN": 16.5, "PBEsol": 15.4, "LAK": 17.1}, {"member": "Mo(211)", "note": "It has one in each 146 Å².", "r²SCAN": 29.5, "PBEsol": 26.8, "LAK": 31.4}], "agreement": {"margin": 1.5, "all methods": {"on_each_member's_sign": {"agree": 3, "disagree": 0}, "on_each_pair's_order": {"agree": 2, "disagree": 0, "too_close_to_tell": 1}}, "PBEsol against r²SCAN": {"on_each_member's_sign": {"agree": 3, "disagree": 0}, "on_each_pair's_order": {"agree": 2, "disagree": 0, "too_close_to_tell": 1}, "mean_difference": -0.967, "mean_absolute_difference_as_percent_of_the_mean_size": 6.4, "mean_absolute_difference_in_changes_between_members_as_percent_of_their_mean_size": 27.7}, "LAK against r²SCAN": {"on_each_member's_sign": {"agree": 3, "disagree": 0}, "on_each_pair's_order": {"agree": 3, "disagree": 0}, "mean_difference": 1.37, "mean_absolute_difference_as_percent_of_the_mean_size": 5.6, "mean_absolute_difference_in_changes_between_members_as_percent_of_their_mean_size": 10.0}}}, {"quantity": "the rise in resistivity times thickness for one defect on each nm², in µΩ cm nm", "methods_and_checks": ["Plane-wave PAW DFT in the DFT code gave the probabilities with which the face reflects each Bloch state at the Fermi level of a half-infinite crystal into each other one. Boltzmann's equation then gave what that costs a current along the face, with the crystal's own band velocities and one mean free path for all states. Nothing is fitted. Structures were relaxed in r²SCAN (with rVV10 under a sheet), in cells about 1 nm wide, but for steps and ordered layers. A learned potential first relaxed any defects and roughness, and annealed or melted any cover that was laid at random, which may have ordered. All methods share those structures. Faces and their endings were chosen by their geometry, and not by their energies. drift_lost is 0 for a face that keeps every electron's velocity along it, and 1 for a diffuse one, and it passes 1 where electrons are turned back. One minus it is the specularity that gives a thick film the same resistivity under Fuchs' boundary condition on this crystal's own Fermi surface. That isn't the one that the free-electron formula would fit, nor the share that keeps its wavevector. The added resistivity times the thickness is for one such face on a film that is much thicker than the mean free path, and doesn't depend on that path. Both are means over the current's directions in the face, unless one is named. A point defect's cross-section is the rise in drift_lost over the flat bare face's, times the area for each defect. The atoms are frozen. Left out are roughness on scales beyond the cell, any conduction by surface states or by a covering layer itself, collisions while an electron lingers at the face, and a thin film's own quantised bands. This method missed its lab check. The main method differed from 14 measured rises in resistivity of thin single-crystal films, of 6 elemental metals, by a factor of 1.8 on average (all too low), with a guessed roughness or cover and the other face diffuse. In the one magnet it was over fourfold too low. It differed from 12 measured effects of covering or roughening a face by a factor of 2.0 on average, and on differences between one metal's covers did hardly better than predicting none. Nearly all of those measurements are from one laboratory. No compound has a firm check. Earlier calculations of scattering at faces missed too. For adsorbates in eight small cells, a cutoff of 570 eV, a thicker slab and a denser self-consistent mesh each moved drift_lost by at most 1.5%, four times the summed k-points by at most 3% (but one bare face's by 7%), and a deeper and finer relaxation by at most 6%. Cells 1.5 times as wide moved it by at most 3% for four rough faces and by +13% for an oxidised one, and raised four lone adsorbates' cross-sections by 0 to 23%. A smearing of 0.2 eV can itself change a face's reflections. Quantum wave packets, in tight-binding models fitted to DFT, were run on wide unrelaxed films 4 to 10 nm thick, with a lifetime of 15 fs. Their rise over the bulk's resistivity was the following multiple of this model's for the same finite film: 1.07 to 1.4 for rough Cu(111) and Cu(100), 1.4 to 1.6 for rough Rh(111), 1.6 to 2.4 for rough Mo(100), 0.8 to 0.9 for flat Cu(111), 1.2 to 1.3 for flat Rh(111), and 1.6 to 1.9 for flat Mo(100). On flat Cu(100) they gave a rise of 2 to 4%, where this model gives under 0.5%."], "members": [{"member": "Mo(110)", "note": "It has one in each 112 Å².", "r²SCAN": 2.89, "PBEsol": 2.9, "LAK": 3.15}, {"member": "Mo(100)", "note": "It has one in each 159 Å². In this cell the flat bare face is reconstructed, with its outermost atoms 0.25 Å rms off the crystal's period. It may differ in another cell or when warm.", "r²SCAN": 2.12, "PBEsol": 1.88, "LAK": 2.3}, {"member": "Mo(211)", "note": "It has one in each 146 Å².", "r²SCAN": 3.38, "PBEsol": 2.99, "LAK": 3.72}], "agreement": {"margin": 0.2, "all methods": {"on_each_member's_sign": {"agree": 3, "disagree": 0}, "on_each_pair's_order": {"agree": 2, "disagree": 0, "too_close_to_tell": 1}}, "PBEsol against r²SCAN": {"on_each_member's_sign": {"agree": 3, "disagree": 0}, "on_each_pair's_order": {"agree": 2, "disagree": 0, "too_close_to_tell": 1}, "mean_difference": -0.207, "mean_absolute_difference_as_percent_of_the_mean_size": 7.6, "mean_absolute_difference_in_changes_between_members_as_percent_of_their_mean_size": 31.7}, "LAK against r²SCAN": {"on_each_member's_sign": {"agree": 3, "disagree": 0}, "on_each_pair's_order": {"agree": 3, "disagree": 0}, "mean_difference": 0.26, "mean_absolute_difference_as_percent_of_the_mean_size": 9.3, "mean_absolute_difference_in_changes_between_members_as_percent_of_their_mean_size": 12.7}}}]}